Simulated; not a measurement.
{"material": "amorphous SiO₂/largely crystalline HfO₂ with an oxide layer of 75% Sn and 25% Ge", "family": "dipole layers between amorphous silica and largely crystalline hafnia", "design": {"dopant": "Sn", "codopant": "Ge", "share": 25}, "added_cations_1e14_per_cm2": {"Ge": 1.81, "Sn": 5.44}, "method": "Learned potentials made this structure. NEP89 quenched the two films, and PET-MAD relaxed them, and then, with every mass set to 25 u, melted the middle of the stack at 5000 K, held it at 3200 K for 4.5 ps, cooled it to 1400 K in 9 ps and then to 100 K, and relaxed it. r²SCAN at 500 eV (PAW, Γ point, dipole correction) then relaxed it for up to 12 steps, towards 0.12 eV/Å. Atoms tagged 0 stayed where the potentials put them, and those tagged 2 moved as one body. The undoped stacks' and crystalline oxides' values were calculated beforehand in the DFT code, with the same PAW files. A threshold shift is the vacuum step of a blank, which is the same stack with a layer of HfO₂, less this stack's.", "check_against_measurements": "This method missed its check: for six elements, differences between mean shifts were 0.32 V off, where 0.25 was allowed and predicting no change gives 0.44. That supports a large change's direction, and not its size. The other quantities are unchecked. No measured shift was compared for Ge. No measured shift was compared for Sn.", "limits": "There is no silicon channel, gate metal or fixed charge, and the layer was put at the interface by hand. The potentials have no explicit long-range electrostatics. PET-MAD's energies favour large dipoles more than r²SCAN's do, so it probably exaggerates differences between layers. The slab's free faces can set its gap. The melt's height is fixed by an assumed volume for each oxide, which the added thickness mostly repeats.", "note": "This is one small glass. Its step scatters from glass to glass by 0.6 to 1.2 V, depending on the layer, so only the mean of many is a prediction. A state's shares are as the DFT code divides it among the atoms, and another division would give other shares.", "zero_of_the_shifts": "The blank only adds HfO₂ to HfO₂, which should shift nothing, yet its vacuum step lies 0.26 ± 0.05 V from that of the stack with no layer, for an unknown cause. So the zero of these shifts is unsure by about that much, and those from the blank were mostly more negative than the measured ones.", "threshold_shift_of_all_cells_V": {"mean": 0.03, "standard_error": 0.074, "cells": 123, "mean_from_the_stack_with_no_layer": 0.295}, "r2SCAN": {"vacuum_step_hafnia_less_silica_eV": -2.07, "slab_gap_eV": 2.926, "highest_filled_state_shares": {"O": 0.96, "Si": 0.02, "Hf": 0.01, "Sn": 0.01, "Ge": 0.0}, "lowest_empty_state_shares": {"O": 0.58, "Si": 0.03, "Hf": 0.05, "Sn": 0.32, "Ge": 0.01}, "threshold_shift_V": 0.925, "largest_force_left_eV_per_angstrom": 0.099, "dopants": {"Ge": {"effective_coordination_number": 4.45, "oxygen_bond_angstrom": 1.773, "share_of_its_oxygens_on_Si": 0.56, "share_of_its_oxygens_on_Hf": 0.44}, "Sn": {"effective_coordination_number": 4.67, "oxygen_bond_angstrom": 2.008, "share_of_its_oxygens_on_Si": 0.46, "share_of_its_oxygens_on_Hf": 0.54}}, "Si_O_Si_bridges": 39, "oxygens_on_one_Si": 18, "O_O_bonds": 0}, "structure_from_the_learned_potentials": {"cell_angstrom": [10.5, 10.5, 29.0], "elements": "O O O O O O O O O Si O O Si Si O Si Si Si O O O O O O O Si O O O O O Si O O O O O O O O O O Si Si Si O Si O O O Si O O O Si Si O O Si Si Si O Si O Si Si O O Si O Si Si O Hf O O Hf Hf Hf O O Hf Hf O O O O Hf O O O O Hf Hf Hf Hf Hf O O O O Hf Hf O O O Hf O Hf O O O Hf Hf O O Hf O O Hf O Hf O O O Hf Hf O O O O O O Hf O O O O O O O O O O O O O Sn O Sn O O Sn O O O O Ge O O O O O Sn Ge O Sn Sn", "tags": "011011101101010001010010001001110010000111001101111111010001000001001111211122121221111211221111112221122222122211212222221212211111221222121111111111111111111111111111", "positions_angstrom": [[2.528, 2.356, 7.622], [2.0, 7.181, 10.895], [9.367, 8.156, 10.23], [9.384, 2.866, 5.349], [1.133, 1.776, 12.444], [1.334, 4.334, 11.346], [7.332, 2.28, 9.864], [5.701, 1.542, 8.007], [4.874, 1.246, 10.286], [2.115, 8.294, 9.714], [9.777, 0.232, 5.619], [0.957, 9.446, 9.756], [1.121, 2.605, 8.396], [8.476, 1.692, 10.853], [4.651, 5.591, 5.079], [5.046, 5.304, 8.233], [5.757, 1.38, 6.394], [9.861, 9.563, 9.621], [10.267, 6.33, 7.434], [0.056, 10.464, 14.331], [6.161, 8.542, 7.737], [0.676, 4.146, 8.239], [9.19, 0.323, 10.368], [8.3, 8.687, 6.067], [2.06, 7.514, 8.22], [2.782, 2.344, 6.003], [4.645, 10.154, 12.234], [6.246, 7.569, 5.294], [6.214, 5.723, 7.202], [8.566, 5.898, 14.823], [3.399, 9.316, 9.943], [8.622, 6.75, 10.374], [2.756, 3.814, 5.315], [6.211, 10.37, 5.92], [3.826, 2.604, 15.142], [10.495, 1.789, 7.554], [9.468, 9.701, 8.073], [2.093, 6.323, 5.91], [4.251, 1.66, 5.781], [5.866, 9.134, 10.18], [1.326, 2.157, 9.913], [7.187, 6.933, 9.698], [6.706, 8.83, 6.24], [8.045, 3.649, 5.935], [4.649, 10.138, 10.603], [5.313, 5.975, 14.992], [3.29, 5.213, 5.898], [8.633, 6.403, 11.95], [9.615, 2.836, 11.061], [4.802, 6.684, 9.097], [1.151, 1.084, 13.903], [5.382, 3.926, 9.15], [3.744, 7.996, 13.882], [6.398, 1.84, 14.379], [1.117, 7.121, 6.949], [4.442, 6.537, 13.723], [1.428, 1.684, 5.354], [7.371, 4.934, 5.107], [9.78, 4.975, 8.201], [0.731, 2.838, 11.268], [6.162, 5.963, 5.596], [6.855, 2.518, 5.959], [9.676, 9.382, 6.502], [8.59, 4.231, 7.375], [10.389, 1.69, 5.923], [5.969, 7.85, 9.185], [3.717, 4.89, 7.428], [0.492, 8.458, 6.257], [6.113, 9.531, 16.306], [9.316, 5.473, 9.657], [5.78, 2.325, 9.389], [7.487, 2.494, 13.455], [3.469, 9.194, 23.921], [2.389, 3.936, 15.076], [8.408, 8.512, 18.146], [1.424, 3.149, 18.839], [1.72, 2.793, 23.491], [1.721, 8.042, 23.488], [3.169, 4.428, 18.745], [6.972, 6.753, 23.857], [3.504, 4.768, 16.659], [3.47, 5.378, 22.39], [5.221, 8.041, 23.489], [7.138, 8.526, 15.572], [6.674, 0.458, 16.797], [5.021, 5.397, 18.459], [7.102, 5.576, 20.099], [10.474, 0.129, 22.39], [1.673, 5.809, 18.38], [1.528, 10.461, 18.312], [10.468, 3.944, 23.914], [5.219, 9.509, 22.101], [1.805, 1.399, 19.774], [5.195, 1.411, 19.696], [5.231, 6.992, 19.796], [10.473, 4.528, 18.335], [7.423, 4.365, 18.348], [5.228, 8.749, 17.431], [10.471, 6.754, 23.857], [3.472, 1.504, 23.863], [1.721, 4.258, 22.099], [8.36, 7.293, 16.5], [3.403, 9.575, 17.886], [8.723, 9.512, 22.097], [1.723, 1.531, 21.909], [8.724, 6.783, 21.903], [8.72, 2.791, 23.484], [10.471, 9.196, 23.915], [8.55, 1.557, 19.722], [6.968, 3.942, 23.91], [5.217, 1.53, 21.903], [6.972, 1.502, 23.854], [8.581, 7.221, 19.814], [1.615, 7.057, 19.891], [5.22, 6.78, 21.905], [9.038, 6.065, 18.185], [5.219, 2.792, 23.484], [8.72, 4.261, 22.096], [8.726, 1.533, 21.901], [10.47, 5.377, 22.389], [1.723, 6.78, 21.905], [6.971, 0.126, 22.388], [10.468, 0.706, 20.321], [3.471, 3.945, 23.916], [6.06, 3.627, 16.764], [6.97, 5.378, 22.388], [3.471, 0.127, 22.394], [3.476, 0.221, 20.206], [6.776, 8.08, 20.053], [6.687, 2.66, 19.151], [3.389, 5.68, 20.332], [3.412, 8.061, 19.313], [1.723, 9.506, 22.097], [8.722, 8.044, 23.485], [10.218, 8.395, 16.356], [3.47, 6.753, 23.86], [10.471, 1.503, 23.86], [5.218, 4.259, 22.094], [0.837, 4.431, 16.414], [6.971, 9.194, 23.914], [9.179, 0.781, 18.051], [9.074, 3.485, 19.412], [8.914, 3.894, 16.969], [10.5, 5.706, 20.285], [5.639, 6.635, 12.632], [7.745, 1.426, 12.259], [0.045, 8.297, 19.59], [10.158, 9.612, 18.052], [6.932, 3.921, 12.863], [7.317, 5.772, 13.225], [8.935, 2.767, 14.135], [0.753, 4.71, 13.883], [5.381, 1.807, 16.031], [3.733, 2.825, 19.803], [6.838, 6.043, 17.067], [1.227, 2.27, 14.977], [4.968, 10.145, 15.18], [4.042, 9.723, 13.759], [0.794, 7.516, 13.536], [4.319, 0.97, 17.803], [2.44, 10.43, 13.951], [6.924, 0.403, 20.288], [3.189, 5.489, 13.532], [1.435, 6.002, 12.427], [5.269, 5.228, 16.598], [2.472, 8.891, 16.322], [9.765, 4.168, 15.155], [1.08, 8.84, 14.901]]}, "structure_after_r2SCAN": {"cell_angstrom": [10.5, 10.5, 29.0], "elements": "O O O O O O O O O Si O O Si Si O Si Si Si O O O O O O O Si O O O O O Si O O O O O O O O O O Si Si Si O Si O O O Si O O O Si Si O O Si Si Si O Si O Si Si O O Si O Si Si O Hf O O Hf Hf Hf O O Hf Hf O O O O Hf O O O O Hf Hf Hf Hf Hf O O O O Hf Hf O O O Hf O Hf O O O Hf Hf O O Hf O O Hf O Hf O O O Hf Hf O O O O O O Hf O O O O O O O O O O O O O Sn O Sn O O Sn O O O O Ge O O O O O Sn Ge O Sn Sn", "tags": "011011101101010001010010001001110010000111001101111111010001000001001111211122121221111211221111112221122222122211212222221212211111221222121111111111111111111111111111", "positions_angstrom": [[2.528, 2.356, 7.622], [1.942, 7.255, 10.917], [9.371, 8.147, 10.235], [9.384, 2.866, 5.349], [1.068, 1.942, 12.467], [1.194, 4.43, 11.262], [7.285, 2.262, 9.879], [5.701, 1.542, 8.007], [4.83, 1.254, 10.275], [2.081, 8.322, 9.695], [9.777, 0.232, 5.619], [0.933, 9.481, 9.747], [1.121, 2.605, 8.396], [8.42, 1.678, 10.867], [4.651, 5.591, 5.079], [5.046, 5.304, 8.233], [5.757, 1.38, 6.394], [9.836, 9.568, 9.623], [10.267, 6.33, 7.434], [-0.16, 10.582, 14.205], [6.161, 8.542, 7.737], [0.676, 4.146, 8.239], [9.142, 0.307, 10.389], [8.3, 8.687, 6.067], [2.06, 7.514, 8.22], [2.782, 2.344, 6.003], [4.555, 10.18, 12.226], [6.246, 7.569, 5.294], [6.214, 5.723, 7.202], [8.284, 6.048, 14.73], [3.371, 9.33, 9.909], [8.592, 6.756, 10.345], [2.756, 3.814, 5.315], [6.211, 10.37, 5.92], [3.707, 2.824, 14.919], [10.495, 1.789, 7.554], [9.468, 9.701, 8.073], [2.093, 6.323, 5.91], [4.251, 1.66, 5.781], [5.822, 9.135, 10.192], [1.289, 2.182, 9.925], [7.163, 6.954, 9.68], [6.706, 8.83, 6.24], [8.045, 3.649, 5.935], [4.605, 10.151, 10.592], [5.054, 6.036, 14.904], [3.29, 5.213, 5.898], [8.531, 6.394, 11.922], [9.537, 2.845, 11.036], [4.785, 6.684, 9.098], [1.006, 1.159, 13.87], [5.372, 3.932, 9.153], [3.567, 8.056, 13.825], [6.28, 1.863, 14.379], [1.117, 7.121, 6.949], [4.22, 6.586, 13.622], [1.428, 1.684, 5.354], [7.371, 4.934, 5.107], [9.78, 4.975, 8.201], [0.647, 2.915, 11.232], [6.162, 5.963, 5.596], [6.855, 2.518, 5.959], [9.676, 9.382, 6.502], [8.59, 4.231, 7.375], [10.389, 1.69, 5.923], [5.935, 7.863, 9.18], [3.717, 4.89, 7.428], [0.492, 8.458, 6.257], [5.769, 9.676, 16.33], [9.294, 5.476, 9.65], [5.746, 2.327, 9.385], [7.375, 2.505, 13.45], [3.082, 9.508, 23.824], [2.138, 3.999, 14.989], [8.042, 8.741, 18.013], [1.062, 3.427, 18.809], [1.333, 3.108, 23.394], [1.333, 8.357, 23.391], [2.8, 4.707, 18.658], [6.585, 7.067, 23.76], [3.185, 4.835, 16.581], [3.082, 5.693, 22.293], [4.833, 8.356, 23.392], [6.745, 8.666, 15.54], [6.341, 0.598, 16.821], [4.578, 5.782, 18.309], [6.711, 5.867, 19.982], [10.086, 0.443, 22.293], [1.304, 6.083, 18.255], [1.151, 10.719, 18.198], [10.081, 4.258, 23.817], [4.832, 9.823, 22.004], [1.419, 1.66, 19.676], [4.83, 1.677, 19.592], [4.842, 7.336, 19.665], [10.136, 4.773, 18.229], [7.106, 4.6, 18.283], [4.871, 8.916, 17.471], [10.084, 7.069, 23.76], [3.084, 1.818, 23.766], [1.334, 4.572, 22.002], [8.026, 7.455, 16.399], [3.023, 9.823, 17.795], [8.335, 9.827, 22.0], [1.335, 1.845, 21.812], [8.336, 7.098, 21.806], [8.333, 3.106, 23.387], [10.084, 9.51, 23.818], [8.182, 1.812, 19.633], [6.58, 4.256, 23.813], [4.83, 1.844, 21.806], [6.584, 1.817, 23.757], [8.2, 7.493, 19.715], [1.229, 7.322, 19.785], [4.833, 7.095, 21.808], [8.696, 6.309, 18.112], [4.831, 3.106, 23.387], [8.332, 4.575, 21.999], [8.338, 1.847, 21.804], [10.082, 5.692, 22.292], [1.336, 7.094, 21.808], [6.583, 0.44, 22.291], [10.091, 0.973, 20.23], [3.083, 4.259, 23.82], [5.734, 3.806, 16.752], [6.582, 5.692, 22.292], [3.083, 0.441, 22.297], [3.093, 0.518, 20.118], [6.418, 8.369, 19.965], [6.344, 2.928, 19.118], [3.008, 5.971, 20.232], [2.992, 8.378, 19.266], [1.336, 9.821, 22.0], [8.334, 8.359, 23.388], [9.881, 8.596, 16.253], [3.083, 7.067, 23.764], [10.083, 1.817, 23.764], [4.83, 4.573, 21.997], [0.557, 4.549, 16.332], [6.584, 9.508, 23.817], [8.826, 1.037, 17.959], [8.738, 3.733, 19.326], [8.6, 4.151, 16.882], [10.137, 5.984, 20.196], [5.422, 6.627, 12.524], [7.698, 1.428, 12.283], [-0.333, 8.575, 19.475], [9.778, 9.854, 17.912], [6.822, 3.918, 12.808], [7.111, 5.795, 13.089], [8.788, 2.817, 14.182], [0.5, 4.742, 13.782], [5.136, 1.977, 15.955], [3.403, 3.105, 19.672], [6.523, 6.21, 16.98], [1.134, 2.253, 15.033], [4.628, 10.277, 15.198], [3.845, 9.779, 13.713], [0.541, 7.528, 13.537], [3.97, 1.193, 17.702], [2.23, 10.454, 13.834], [6.551, 0.669, 20.197], [2.95, 5.565, 13.449], [1.231, 6.071, 12.371], [4.936, 5.397, 16.532], [2.134, 9.03, 16.263], [9.493, 4.353, 15.082], [0.785, 8.938, 14.814]]}, "run_times": ["melt and quench of 2 cells with the learned potential PET-MAD, 64 runs (168 atoms): 3,478 to 8,667 s each on 4 vCPUs (AMD EPYC).", "r²SCAN relaxation, 128 runs (168 atoms): 98 to 833 s each on 16 vCPUs (AMD EPYC, Intel Xeon).", "HSE06 single point, 4 runs (168 atoms): 520 to 907 s each on 16 vCPUs (AMD EPYC, Intel Xeon)."]}